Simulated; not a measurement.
{"film": "amorphous In–Ga–Sn–Zn oxide (In:Ga:Sn:Zn = 2:1:1:2)", "defect": "one added H", "series": "Added H atoms in amorphous In–Ga–Sn–Zn oxide (In:Ga:Sn:Zn = 2:1:1:2), from site to site", "method": "Plane-wave PAW DFT in our DFT code, at the one k-point (¼, ¼, ¼) and at the film's own fixed lattice. r²SCAN found the structures, with the middle of a smooth cutoff at 330 eV in the searches and then at 540 eV. HSE06, DD-PBE0 and HISS are single points at those structures, at 510 eV. DD-PBE0 has 1/ε∞ = 0.259 of exact exchange, by the film's calculated ε∞, and HISS is a double range-separated hybrid. An even number of electrons was relaxed without spin, and then tested for a lower magnetic state in r²SCAN, but in the hybrids only at saddles with a narrow gap. \"HSE06, relaxed\" is no single point, but has each structure converged again in HSE06. At each charge DFT relaxed starting structures about the site, and for a full shell that stayed there a learned potential proposed more. The lowest form at the site was taken, which needn't be the lowest in the cell. Where hops were searched, it then settled, step by step, into any lower minimum that it reaches with its electrons kept, either over less than 0.2 eV or, if that minimum is no hop away, by a way no higher than its lowest hop. Values are for the settled form unless they say otherwise. H was searched throughout one sphere, of radius 3.5 Å about an O, so its forms lie at different places. At +1 it's a hydroxyl. At −1 it was searched as H⁻ on metal, and separately as a hydroxyl beside two electrons that metals trap within 4.2 Å of the H, and a level takes the lower of those in each method unless it says otherwise. That second search mostly began by drawing two metals together as the O between them made way, or by making room for a lone pair on any Sn, Sb or Ge. It had no learned potential, hops or settling, so how fast its form arises is unknown, and charge 0 wasn't started from it. A formation energy has the Fermi level at the conduction edge, counts O from ½O₂ and H from ½H₂ at rest, and has Kumagai and Oba's correction for a charge's images. A level (q/q′) is the Fermi level at which those charges tie. Levels are counted from the same method's conduction edge in the perfect cell, with its atoms at rest, so a negative one is in the gap and a positive one in the band. That edge is at Γ, from a 2×2×2 mesh. Electrons that spread over more than a quarter of the atoms are the band's, and give no value. Atoms' shares and charges, lengths and harmonic wavenumbers are r²SCAN's. A free energy adds the ideal gas and three modes for each atom that comes or goes, and no other change in the film's vibrations or edges. To see whether the glass itself had relaxed, each full shell's form was undone, with any missing O put back in the best of up to 25 holes. A form one hop away wasn't, and may include such a gain. It's the end of one of the lowest few hops, and others may end lower. A metal counts as bonded to O and to H within 2.65 and 2.45 Å for In, 2.35 and 2.2 Å for Ga, 2.6 and 2.35 Å for Sn and 2.5 and 2.25 Å for Zn. A bond to O is broken or made if it passes that by 0.15 Å on both sides. Coordinates are in Å from the O, the vacant site, the H or the middle of two H.", "film's_making": "The film is modelled by 6 cubic and periodic cells of 145 atoms, with no surface and no hydrogen of their own. They're fully oxidised (In at +3, Ga at +3, Sn at +4, Zn at +2), so no cation dopes them, and they have no carriers. A learned potential cooled each from a melt, at 30 K/ps from 1,900 to 700 K, at no pressure. Its cations began mixed at random, and cells so small can't show whether they would separate. 1 more of this film's cells was dropped for beginning to crystallise. r²SCAN relaxed the cells to zero pressure, though a cube keeps a shear stress, mostly of 1 to 2 GPa, and aged them: it put a vacancy (neutral, and +2) or a proton at each O, or a hydride beside each metal atom, relaxed, undid that and relaxed again, and kept forms that were over 0.04 eV lower with no O–O or metal–metal bond. A wider search can still find lower ones. A sputtered or ALD film isn't made so, and its structure may differ.", "known_errors": "A random sample of defects was repeated, across some tens of amorphous oxides of In or Sn with various other cations. At the same structures, 34 r²SCAN levels differed in VASP by 0.03 eV, and 70 formation energies by 0.05 (root mean squares; 2 and 4% of the gap). From each method's conduction edge, 136 levels lay on average 0.53 eV higher in r²SCAN than in the RPA with G₀W₀'s edge, and 0.38 higher in HSE06 (20 and 14% of G₀W₀'s gap). DD-PBE0's and HISS's differed from the RPA's by 2 and 4% of it (root mean squares), though their gaps are 19 and 23% wider. None of those was a one-electron level, or that of a hydroxyl's own search. At 16 sites in ten oxides with other cations than In, Ga and Zn, about 50% more starts were added to r²SCAN's search for a hydroxyl at −1. Fourteen kept their energy within 0.05 eV. One came out 0.09 eV higher, and one 0.74 lower, which lowers its level by about a third of r²SCAN's gap. The following tests are of the same methods in amorphous In–Ga–Zn oxides. At 34 sites r²SCAN's search was repeated with twice the effort and another seed. Of their 60 forms, 49 kept their energy within 0.05 eV. Seven came out lower, by up to 0.4 eV (about 30% of r²SCAN's gap), and four higher, by up to 0.75. Forms in five compositions were relaxed again in cells eight times as large, in r²SCAN at the lower cutoff and with no new search. Some bare vacancies then gave their electrons to the band, and fell by 0.4 to 1.5 eV (30% of r²SCAN's gap or more), so the small cell can hold forms that a film wouldn't. They were all three neutral ones whose filled level lay within 0.3 eV of the conduction edge, three of 13 from there to 0.7, and seven of nine at +1 within 0.6, but none of 13 deeper forms. With electrons kept at the defect, 39 levels moved by 0.05 eV (root mean square; 4% of that gap), and 81 formation energies by 0.06, but 20 others, in which more than five atoms move over 0.5 Å, by 0.18 (15%). Those tests were made before the hydroxyl was searched at −1. With about twice the starts its energy stayed within 0.05 eV at 17 of 24 sites, fell at six, by up to 0.3 eV (about 25% of r²SCAN's gap), and rose at one, by 0.4. A site then also starts from the whole cell's other minima, which lowered about one in eight, by a median of 0.3 eV and up to 1.2. Others may be missed by as much. In cells eight times as large, 20 forms with two electrons trapped beside one H were relaxed again too. Five of the nine whose filled level lay over r²SCAN's conduction edge or within 0.3 eV of it gave them to the band, but none of 11 deeper ones. With their electrons kept, their levels moved by 0.05 eV (root mean square; 3% of r²SCAN's gap). With the hydroxyl, 13 r²SCAN levels differed in VASP by 0.02 eV (2% of the gap), and 11 lay on average 0.57 eV over the RPA's, HSE06's 0.36 over, DD-PBE0's 0.04 under and HISS's 0.06 over (19, 12, 1 and 2% of G₀W₀'s gap). The correction for images puts its whole charge at the H, which by a model of two point charges lowers its level by about 0.02 eV.", "lab_check": "Nothing that this method gives for defects in this film has been checked against measurements. Against six measured amorphous oxides with Sn or Mg, HSE06's gaps were on average 31% too narrow, and HISS's and DD-PBE0's 12 and 15% off (root mean squares). What follows is of the same method in oxides of In, Ga and Zn alone. We found no measured thermodynamic level or formation energy of this defect in an amorphous film, so those and their trends with composition are unchecked. r²SCAN and HSE06 make H a shallow donor in crystalline ZnO, In₂O₃ and β-Ga₂O₃, as H or muonium is observed to be, while DD-PBE0 and HISS put its (+1/−1) level 0.3 eV under β-Ga₂O₃'s conduction edge. In dense amorphous InGaZnO₄ each method makes the lowest H⁺ stabler than the lowest H⁻ up to the conduction edge, in all eight cells, and in HSE06 no neutral atom was stable at any of 58 sites, as measured carriers and muons imply. A hydroxyl beside two trapped electrons, which was searched after that check, is stabler than the cell's lowest H⁺ at the edge in one of them in DD-PBE0 and HISS, and in none in r²SCAN or HSE06. With no bar set, H⁻'s filled level there (at the 50 or so sites where it stood out from the valence band) was on average 27% shallower in HSE06 than a measured state that grows with H but may be OH's, and 3 to 6% deeper in HISS and DD-PBE0. Five of hydrogen's harmonic wavenumbers in crystalline ZnO and In₂O₃ were 5.3% from measured ones in r²SCAN (root mean square, with the stretches' anharmonicity taken out), which just misses our bar of 5%. HSE06's gap of amorphous InGaZnO₄ is 21% under measured ones, and DD-PBE0's and HISS's are 8 to 9% over.", "cell": {"atoms": "In20 Ga10 Sn10 Zn20 O85", "side_Å": 12.06, "film's_density_g/cm³": 6.36}, "site": "cell 2, site 132, an O that was chosen at random, apart from its cell's others", "cell's_gap_eV": {"r²SCAN": 0.99, "HSE06": 2.07, "DD-PBE0": 2.85, "HISS": 2.99, "HSE06, relaxed": 2.17}, "calculated_static_permittivity_in_the_correction": 14.9, "charges": [{"charge": "+1", "starting_structures": "58, of which 4 went to another place or bonding", "hydrogen_is": "a hydroxyl", "hydrogen": [{"nearest_O_Å": 0.994, "next_O_Å": 1.67, "between_those_O_Å": 2.62, "nearest_O's_metals": "Zn at 1.99 Å (4 O), Zn at 2.03 Å (5 O), In at 2.33 Å (7 O)", "Bader_charge_e": 0.62}], "from_the_chosen_site_Å": 2.67, "film's_change": {"furthest_move": "O by 0.92 Å", "move_over_0.5_Å": "1 O", "bonds_broken": "3 Zn–O"}, "atoms_within_3.5_Å_xyz": "H 0.00 0.00 0.00; O 0.30 -0.65 -0.70; O -0.85 0.55 1.33; O 1.22 1.94 0.45; Zn 1.31 -1.99 0.44; Zn 1.83 0.06 -1.73; O 1.68 -0.54 1.87; Ga -0.63 -0.98 2.32; In -1.79 -1.66 -0.97; O -0.66 -2.38 1.04; Ga 0.40 2.70 -1.11; Ga 2.59 0.89 1.12; Sn -0.10 2.29 2.04; O -3.08 0.00 -0.25; O 1.04 1.60 -2.56; O -0.93 -0.97 -2.92; O 3.30 0.21 -0.44; Zn -2.89 0.96 1.51", "H's_wavenumbers_cm⁻¹": [3129, 1072, 1024], "formation_energy_eV": {"r²SCAN": -1.12, "HSE06": -1.0, "DD-PBE0": -0.67, "HISS": -0.67, "HSE06, relaxed": -0.95}, "of_which_the_images'_correction_in_r²SCAN_eV": 0.08}, {"charge": "0", "searched_without": "any start from the hydroxyl beside trapped electrons, which with one electron may be a form too, and the lowest", "starting_structures": "2, of which 1 trapped their charge elsewhere in the film and 1 gave electrons to the conduction band", "no_form": "r²SCAN found none here, and the hybrids weren't tried."}, {"charge": "−1", "searched_as": "H⁻ on metal", "starting_structures": "45, of which 8 went to another place or bonding and 17 gave electrons to the conduction band", "hydrogen_is": "H on metal", "hydrogen": [{"nearest_O_Å": 2.49, "its_metals": "Zn at 1.63 Å (4 O), Zn at 1.79 Å (4 O)", "Bader_charge_e": -0.44}], "from_the_chosen_site_Å": 3.12, "film's_change": {"furthest_move": "O by 1.92 Å", "move_over_0.5_Å": "3 O and 1 Zn", "bonds_broken": "2 In–O and 3 Zn–O", "bonds_made": "3 In–O, 1 Sn–O and 1 Zn–O"}, "atoms_within_3.5_Å_xyz": "H 0.00 0.00 0.00; Zn -0.39 0.79 1.37; Zn -1.18 0.20 -1.33; Zn -0.19 -2.26 0.68; O -1.63 -1.80 -0.56; O 1.89 -1.63 0.52; O 1.82 1.56 -0.95; In 2.23 -0.50 -1.29; O -2.40 0.70 0.99; O 0.44 -0.44 -2.62; O 1.69 1.23 1.85; O -1.30 2.23 -1.57; O -0.33 2.92 1.12; O -0.83 0.43 3.26; Zn 0.61 2.54 -2.24; Sn 1.79 2.88 0.65; O -3.21 0.00 -1.27; Zn 0.24 -2.38 -2.54", "H's_wavenumbers_cm⁻¹": [1545, 1079, 628], "highest_filled_Kohn–Sham_level_with_over_8%_on_H,_where_near_or_over_the_valence_edge_eV": {"r²SCAN": -0.92, "HSE06": -1.88, "DD-PBE0": -2.65, "HISS": -2.69, "HSE06, relaxed": -2.01}, "formation_energy_eV": {"r²SCAN": 1.98, "HSE06": 1.8, "DD-PBE0": 1.45, "HISS": 1.26, "HSE06, relaxed": 1.71}, "of_which_the_images'_correction_in_r²SCAN_eV": 0.09, "to_add_for_a_free_energy_eV": {"for its H, against 0.05 bar of H₂": {"100 °C": 0.32}}}, {"charge": "−1", "searched_as": "a hydroxyl beside two trapped electrons", "starting_structures": "120, of which 10 went to another place or bonding and 82 gave electrons to the conduction band", "hydrogen_is": "a hydroxyl", "hydrogen": [{"nearest_O_Å": 0.974, "next_O_Å": 1.92, "between_those_O_Å": 2.87, "nearest_O's_metals": "Zn at 1.94 Å (4 O), Zn at 2.02 Å (5 O), In at 2.64 Å (7 O)", "Bader_charge_e": 0.57}], "trapped_electrons": {"of_the_highest_filled_level": "Sn with 5 O has 23% (and gains 0.88 e)"}, "from_the_chosen_site_Å": 3.18, "film's_change": {"furthest_move": "O by 1.01 Å", "move_over_0.5_Å": "1 O and 3 Zn", "bonds_broken": "1 Sn–O and 3 Zn–O", "bonds_made": "3 In–O and 3 Zn–O"}, "atoms_within_3.5_Å_xyz": "H 0.00 0.00 0.00; O 0.88 0.10 0.40; O -1.50 -0.15 -1.18; Zn -0.10 1.15 -1.87; Zn 1.18 -1.44 1.53; O -1.29 1.52 1.40; Zn 0.69 1.56 1.79; Sn -2.06 -0.49 1.32; O 1.63 0.32 -2.33; Zn 1.37 -1.61 -2.14; O -0.22 3.02 -1.22; In 3.27 0.18 -0.74; In -1.98 -2.36 -1.50; O 0.04 -2.92 -1.84; O 3.17 -0.94 1.10", "H's_wavenumbers_cm⁻¹": [3512, 990, 790], "trapped_electrons'_Kohn–Sham_level_eV": {"r²SCAN": 0.24, "HSE06": -0.18, "DD-PBE0": -0.86, "HISS": -0.55, "HSE06, relaxed": -0.45}, "formation_energy_eV": {"r²SCAN": 1.22, "HSE06": 1.03, "DD-PBE0": 0.71, "HISS": 0.7, "HSE06, relaxed": 0.96}, "of_which_the_images'_correction_in_r²SCAN_eV": 0.07, "relaxed_at_+1,_in_r²SCAN_at_the_lower_cutoff": {"over_the_form_given_at_+1_eV": 0.59, "film's_furthest_atom_from_its_first_place_Å": 0.78}}], "level_(+1/−1)_from_the_conduction_edge_eV": {"r²SCAN": 1.17, "HSE06": 1.01, "DD-PBE0": 0.69, "HISS": 0.69, "HSE06, relaxed": 0.96}, "that_level_with_each_form_at_−1_eV": {"searched as H⁻ on metal": {"r²SCAN": 1.55, "HSE06": 1.4, "DD-PBE0": 1.06, "HISS": 0.96, "HSE06, relaxed": 1.33}, "searched as a hydroxyl beside two trapped electrons": {"r²SCAN": 1.17, "HSE06": 1.01, "DD-PBE0": 0.69, "HISS": 0.69, "HSE06, relaxed": 0.96}}, "stable_charge_at_the_conduction_edge,_before_any_hop": {"r²SCAN": "+1", "HSE06": "+1", "DD-PBE0": "+1", "HISS": "+1", "HSE06, relaxed": "+1"}, "those_methods_agree_on_it": true, "notes": ["In the first form at −1, the film doesn't go back once the defect is undone, but in r²SCAN stays 0.06 eV over where it began.", "In the second form at −1, in r²SCAN and HSE06, the highest filled level lies over the conduction edge or within 0.3 eV of it, so in a larger cell the band may take its electrons."], "note_on_the_runs": "A run of rough relaxations has up to four, with the time of all and the steps of the longest.", "run_times": ["rough r²SCAN relaxations of a search, in our DFT code, 65 runs (145 to 146 atoms): 97 to 2,720 s each on 4 vCPUs (AMD EPYC, AMD EPYC 9755, Intel Xeon).", "relaxations with a learned potential, and not DFT, 2 runs (146 atoms): 5 to 7 s each on one shared H100.", "r²SCAN relaxation and single point, in our DFT code, 5 runs (145 to 146 atoms): 164 to 625 s each on 8 vCPUs (AMD EPYC, Intel Xeon).", "single points in HSE06, DD-PBE0, HISS, with the search for lower states, in our DFT code, 4 runs (145 to 146 atoms): 36 to 38 s each on one H100.", "HSE06 relaxation and single point, in our DFT code, 4 runs (145 to 146 atoms): 21 to 52 s each on one H100.", "r²SCAN force constants by finite differences, in our DFT code, 3 runs (146 atoms): 157 to 746 s each on 8 vCPUs (AMD EPYC, Intel Xeon).", "the molecule H₂ in each method, in our DFT code (2 atoms): 61 s on one H200.", "single points in r²SCAN, HSE06, DD-PBE0, HISS, with the search for lower states, in our DFT code (145 atoms): 93 s on one H100.", "single points in HSE06, with the search for lower states, in our DFT code (145 atoms): 31 s on one H100."]}